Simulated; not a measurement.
{"formula": "Pr2Ni2In", "space_group": "P4/mbm", "property": "phonon-limited electrical resistivity", "method": {"name": "Harmonic phonons and their coupling to the electrons by linear response in r²SCAN, without spin–orbit coupling, and then the Boltzmann equation, whose result our own script scales to the converged plasma energy", "program": "our DFT code", "known_error": "In our tests it gave 0.35 to 1.6 times the measured resistivities of 37 compounds, and typically 0.85 times, but no crystal in those tests has 4f moments."}, "notes": ["The mesh of phonons stands for a supercell 13 Å wide. The electrons' smearing of 0.4 eV, with which the phonons were calculated, can hide a weak charge-density wave. For the sums over the Fermi surface, the phonons and their coupling were interpolated onto a much denser mesh.", "The resistivity that is given without an axis is the inverse of the conductivity's mean over directions, the mean free path is a mean too, and the plasma energy a root mean square.", "Spin fluctuations are left out, and if they are strong here they would add to the resistivity. The 4f moments of Pr, which would scatter the carriers too, are left out.", "In our tests on 20 superconductors, λ in r²SCAN was typically 1.5 times the value inferred from experiment.", "The remaining notes are on the crystal's structure and ground state.", "A real form can lie above another if it is made at high pressure or temperature. DFT can also misrank two forms, as r²SCAN puts rutile above anatase, and hcp Co above bcc.", "Pr is calculated as trivalent, with its 4f electrons held in the core, so their moment and levels are left out. Its PAW file is pslibrary's, regenerated with an added f projector that was set by agreement with VASP."], "caution": "Some of these results are doubtful; see the notes after them.", "values": {"resistivity_300K_microohm_cm": 49, "resistivity_by_axis_300K_microohm_cm": {"a": 58, "c": 38}, "resistivity_rise_300K_percent_per_K": 0.34, "resistivity_77K_microohm_cm": 10, "resistivity_of_8nm_wire_along_best_of_three_axes_300K_microohm_cm": 47, "current_weighted_mean_free_path_300K_nm": 3.6, "drude_lifetime_300K_fs": 7.6, "electronic_thermal_conductivity_by_wiedemann_franz_300K_W_per_m_K": 15, "plasma_energy_eV": 3.6, "plasma_energy_by_axis_eV": {"a": 3.3, "c": 4.2}, "root_mean_square_fermi_speed_1e6_m_per_s": 0.42, "states_of_both_spins_at_fermi_level_per_eV_per_atom": 0.64, "electron_phonon_coupling_lambda": 0.52, "transport_electron_phonon_coupling": 0.53, "phonon_energy_below_which_half_of_the_transport_coupling_lies_meV": 10, "phonon_energy_below_which_half_of_the_resistivity_at_77K_lies_meV": 9.9}, "structure": {"cell": {"a": 7.55, "c": 3.859}, "sites": [["Pr", "4g", 0.179, 0.679, 0], ["Ni", "4h", 0.3852, 0.8852, 0.5], ["In", "2b", 0, 0, 0.5]], "relaxed_in": "r²SCAN", "starting_structure": "a calculated one from the Materials Project"}, "ground_state": {"method": "r²SCAN", "program": "our DFT code", "energy_above_hull_meV_per_atom": 25, "magnetic_order_without_4f_moments": "none"}, "notes_on_the_results": {"notes": ["In μΩ cm, the resistivity is 1207 times the transport coupling, λ_tr, over the square of the plasma energy in eV, times 0.98 for how fully 300 K excites the phonons, and times 1.02 for the rest: the current favours the states that scatter least, and the bands change within kT of the Fermi level. The rise with temperature and the value at 77 K are by Ziman's formula, which at 77 K lay 10 to 80% above the full Boltzmann equation in our tests.", "The wire is a square one along c, the best of three directions at right angles, whose walls scatter every electron diffusely. Wires in other directions may differ: in our two tests on cubic metals, they gave up to 7% more in NiAl, and about twice as much in ReO₃.", "The mean free path isn't scaled to the converged plasma energy, and its convergence with the mesh for the Fermi surface wasn't checked. With an eighth of the points on the mesh for the Fermi surface, the resistivity comes out within 1%, and the wire's differs by 1%. The full mesh's density of states is within 3% of the converged one. The phonons' own mesh wasn't refined. At q = (0.5, 0, 0) and q = (0.5, 0, 0.5) in the reciprocal axes of the cell that is given, where a distortion would double the primitive cell, the phonons are merely interpolated, so an instability there could be missed.", "The remaining notes are on the crystal's structure and ground state.", "The crystal lies 25 meV per atom above another structure of this formula, one built by analogy with a form of Sm₂Ni₂In, in space group Cmmm."]}, "run_times": {"this_property": ["Our DFT code, r²SCAN single point, 2 runs (10 atoms): 9 s (54 k-points) and 23 s (400 k-points) on 4 vCPUs (Intel Xeon).", "Our DFT code, r²SCAN relaxation (10 atoms, 180 k-points, 5 steps): 8 s on 16 vCPUs (AMD EPYC).", "Our DFT code, r²SCAN DFPT electron–phonon coupling with its ground state, Boltzmann resistivity and Eliashberg equations (10 atoms, 216 k-points, 8-point q-mesh, 4,096-point fine k- and q-mesh): 62 min on 60 vCPUs (Intel Xeon).", "Together these used 62 vCPU-hours."]}}